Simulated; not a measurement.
{"formula": "Cs10Te4Se", "space_group": "I4/m", "property": "refractive index and optical absorption", "method": {"name": "r²SCAN+rVV10 by independent particles, moved to HSE06's gap, without excitons, local fields, phonons or spin–orbit coupling", "program": "dft", "known_error": "In our tests on 54 crystals with direct gaps over 1.2 eV, it missed the refractive index measured below the gap by 3% on average, while Abbe numbers were about a quarter too high, and absorption near the edge was often only half the measured."}, "notes": ["If p, d or f levels of Te form a band edge, spin–orbit coupling mixes them, which can brighten a weak or forbidden transition, though not one that parity forbids.", "The onsets share the error of HSE06's gap. In our tests on 150 semiconductors to which it gave 1 to 4 eV, HSE06 missed the measured gap by 0.3 eV on average, and was up to about 1 eV too narrow in ionic ones.", "The remaining notes are on the crystal's structure and ground state.", "The gap in r²SCAN+rVV10 is typically 20 to 30% too narrow, by our tests.", "With spin–orbit coupling a gap in r²SCAN+rVV10 is usually too narrow, so it needn't be nearer the real one than the gap without."], "caution": "Some of these results are doubtful; see the notes after them.", "values": {"refractive_index_at_long_wavelengths": 1.9, "electronic_permittivity": 3.62, "refractive_index_at_589_nm": 2.02, "birefringence_at_long_wavelengths": 0.0, "birefringence_at_589_nm": 0.0, "abbe_number": null, "onset_of_direct_absorption_at_1_per_μm_eV": 3.14, "onset_above_band_gap_eV": 0.5, "onset_of_direct_absorption_at_10_per_μm_eV": 3.48, "direct_absorption_at_589_nm_per_μm": 0, "efficiency_of_an_ideal_solar_cell_0.5_μm_thick_by_direct_absorption_percent": 2.8}, "structure": {"cell": {"a": 13.838, "c": 8.764}, "sites": [["Cs", "4d", 0, 0.5, 0.25], ["Cs", "16i", 0.0967, 0.1938, 0.241], ["Te", "8h", 0.2025, 0.3992, 0], ["Se", "2a", 0, 0, 0]], "relaxed_in": "r²SCAN+rVV10", "starting_structure": "a calculated one from the Alexandria database"}, "ground_state": {"method": "r²SCAN+rVV10", "program": "dft", "energy_above_hull_meV_per_atom": 22, "magnetic_order": "none"}, "notes_on_the_results": {"notes": ["Every transition is moved up by 0.57 eV, which makes the least direct gap 2.70 eV, as in HSE06. The band gap in HSE06 is 2.64 eV, and without phonons nothing is absorbed between the two.", "The transition across r²SCAN+rVV10's least direct gap, at Γ, is weak: its Kane energy 2|p|²/m is 0.02 eV, as a mean over polarisations (0.02 across c and 0.00 along c). That is summed over the 4 transitions within about 0.03 eV of the lowest. The first transition at that point whose mean Kane energy is 1 eV or more lies 0.43 eV higher.", "Direct absorption that is under 1 per μm, but can still matter in a thick piece, begins at the least direct gap of 2.70 eV.", "Up to 10 eV, the mean ε₂, smoothed by 0.1 eV, has peaks of 6.1 at 3.9 eV, 6.5 at 5.1 eV, 4.5 at 7.1 eV and 0.83 at 9.5 eV.", "The index rises by 0.1108 from 656 to 486 nm, for an Abbe number of 9.2, which doesn't count, since the crystal absorbs at or near those wavelengths.", "Sunlight (AM1.5G) offers 4.6 mA/cm² above the band gap of 2.64 eV, of which a film 500 nm thick on a mirror, with no reflection at its front, absorbs 1.3 by direct transitions. With only the radiative loss of a perfect absorber with that gap, a film's efficiency would be 2.8%.", "Spin–orbit coupling, which is left out, narrows the least direct gap by 0.13 eV, and may move the onsets by as much."]}, "run_times": {"this_property": ["HSE06 single point with band energies (15 atoms, 3×3×3 k-mesh, bands at 5 k-points): 40 s on 32 vCPUs (Intel Xeon).", "r²SCAN+rVV10 single point with independent-particle optics (15 atoms, 24 k-points, 219 bands, k·p interpolation between the k-points): 3.5 min on 4 vCPUs (Intel Xeon).", "r²SCAN+rVV10 single point with independent-particle optics (15 atoms, 24 k-points, 1 k-point for the optics, 40 empty bands): 1.9 min on 4 vCPUs (Intel Xeon).", "Together these used 43 vCPU-minutes."]}}